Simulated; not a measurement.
{"formula": "NiCuSb2", "space_group": "P-3m1", "property": "plasma frequency and Fermi velocity", "method": {"name": "r²SCAN", "program": "The DFT code and BoltzTraP2 26.3.1", "known_error": "In our tests on 28 metals, its plasma frequencies missed the measured ones by 13% in the median and were mostly too high, most of all in the magnets Fe and FeSn, at 1.7 and 2.6 times the measured."}, "notes": ["BoltzTraP2 interpolated the bands from 848 irreducible k-points. The sums over the Fermi surface are at 300 K, without spin–orbit coupling. The plasma frequency is Drude's, unscreened. All electrons are taken to have one mean free path λ, which isn't calculated. Correlations that make electrons heavier are left out."], "structure": {"cell": {"a": 4.064, "c": 5.109}, "sites": [["Ni", "1a", 0, 0, 0], ["Cu", "1b", 0, 0, 0.5], ["Sb", "2d", "1/3", "2/3", 0.2255]], "relaxed_in": "r²SCAN", "starting_structure": "a measured one from the Crystallography Open Database"}, "values": {"plasma_frequency_eV": 6.23, "rms_fermi_velocity_1e5_m_per_s": 8.83, "resistivity_times_mean_free_path_1e-16_ohm_m2": 11.7, "lowest_plasma_frequency_eV": 5.15, "highest_plasma_frequency_eV": 6.7, "resistivity_times_mean_free_path_along_best_axis_1e-16_ohm_m2": 10.4, "resistivity_times_mean_free_path_along_worst_axis_1e-16_ohm_m2": 15.8}, "ground_state": {"method": "r²SCAN", "program": "dft", "energy_above_hull_meV_per_atom": 14, "magnetic_order": "none"}, "notes_on_the_results": {"notes": ["The plasma frequency is 6.70 eV in the ab plane and 5.15 along c, with a root mean square of 6.23.", "The resistivity times λ is 10.4 × 10⁻¹⁶ Ω m² in the ab plane and 15.8 along c, with a harmonic mean of 11.7."]}, "run_times": {"this_property": ["r²SCAN single point with band energies, 4 runs (4 atoms, 800 k-points): from 12 s (bands at 131 k-points) to 15 s (bands at 320 k-points) on 4 vCPUs (AMD EPYC), summing to 55 s.", "r²SCAN single point with band energies (4 atoms, 800 k-points, bands at 848 k-points): 7 s on 16 vCPUs (AMD EPYC).", "BoltzTraP2, band interpolation and Boltzmann transport, 3 runs (4 atoms): from 13 s (6 bands, 131 irreducible k-points) to 17 s (6 bands, 848 irreducible k-points) on 4 vCPUs (AMD EPYC), summing to 44 s.", "Together these used 8.5 vCPU-minutes."]}}